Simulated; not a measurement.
{"formula": "La2AgSn", "space_group": "P2_1/m", "property": "magnetic ground state among collinear orders", "method": {"name": "r²SCAN", "program": "dft", "known_error": "On metals with no moment on V to Ni or in an f shell in our tests, it told rightly whether a magnet has a net moment or is an antiferromagnet in 4 of 7, gave moments to 7 of 18 that have no magnetic order, and made weak magnets' moments several times too large. Its competing phases and elements may have used any of our builds. Put on one zero, their energies agreed within 0.13 meV per atom in nine of ten, but about one magnetic run in fifty ended in another state."}, "notes": ["The moments are spins alone, and a site's is that within a sphere whose radius is about 0.4 of its atom's shortest bond.", "A label such as La1 counts that element's sites, in the structure's order.", "The values with spin–orbit coupling rest on a further run, with no atom moved and the spins started along c. All the others leave it out.", "The polarisation is averaged over about 0.1 eV.", "r²SCAN can give a metal moments that are too large, or that the real one lacks, and can choose the wrong order."], "caution": "Some of these results are doubtful; see the notes after them.", "values": {"magnetic_order": "ferromagnetic", "kind_of_order_is_decided_in_this_method": true, "net_moment_μB_per_formula_unit": 0.97, "magnetisation_T": 0.092, "site_moments_μB": {"La1": 0.16, "La2": 0.2, "Sn": -0.03}, "spin_polarisation_at_fermi_level_percent": 48, "with_spin_orbit": {"sizes_of_spin_moments_μB": {"La": 0.18}, "net_spin_moment_μB_per_formula_unit": 1.0}, "without_it_on_the_same_k_points": {"sizes_of_spin_moments_μB": {"La": 0.18}, "net_spin_moment_μB_per_formula_unit": 1.0}, "list_of_orders": [{"order": "parallel spins", "energy_meV_per_magnetic_atom": 0}, {"order": "spins opposed in none of the La2–La2 pairs at 4.27 Å and all at 7.47 Å (0.2 μB on only half of the La)", "energy_meV_per_magnetic_atom": 5.9}, {"order": "spins opposed in all of the La2–La2 pairs at 4.27 Å and none at 7.47 Å (0.2 μB on only half of the La)", "energy_meV_per_magnetic_atom": 11.4}, {"order": "parallel spins (0.2 μB on only 1/4 of the La)", "energy_meV_per_magnetic_atom": 14.0}]}, "structure": {"cell": {"a": 6.561, "b": 4.683, "c": 8.55, "beta": 109.56}, "sites": [["La", "2e", 0.2045, 0.25, 0.4117], ["La", "2e", 0.2114, 0.25, 0.9396], ["Ag", "2e", 0.6362, 0.25, 0.7828], ["Sn", "2e", 0.6604, 0.25, 0.2935]], "relaxed_in": "r²SCAN", "starting_structure": "a calculated one from the Alexandria database"}, "ground_state": {"method": "r²SCAN", "program": "dft", "energy_above_hull_meV_per_atom": 49}, "notes_on_the_results": {"notes": ["By their coarse meshes of k-points, the list's energies can be several meV off.", "This is the lowest state found from 25 collinear starts. The list's distances and energies, per La, are from rougher runs with fewer k-points, on the structure relaxed from parallel spins. With the two compared states relaxed and with the full k-points, the best other state lies 5.5 meV per La higher. The list leaves out the state without moments, which lies at +44."]}}